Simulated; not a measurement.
{"what": "The least recoil energy that knocks F off a surface, as in sputtering and in the ion step of plasma atomic layer etching", "surface": "bare Mo(100), then modified (added F: 12 in the cell, or 15.2 per nm²)", "kick": "It's given to the F atom, along the outward normal.", "series": "Other records change the material, its ending, the modifier, its coverage, the kicked atoms or the angle.", "method": "Born–Oppenheimer molecular dynamics in plane-wave PAW DFT, with r²SCAN in VASP, a cutoff of 400 eV and no dipole correction. It has a shifted 2×2 mesh, Gaussian smearing of 0.2 eV, whose free energy it follows, and the PAW files F and Mo.", "search": "The kicked atoms are given one common velocity, and the rest start still, at 0 K. Velocity Verlet moves them on VASP's forces, with no thermostat and a time step that keeps each move under about 0.1 Å. As bonds stretch, the electrons are solved again from spin-polarised starts, and a lower state is taken. A trial near the threshold then goes back to about where that state became the lower. The energy that it still gains is added to the outward motion of the kicked atoms and their ligands. A trial ends once the leading atom has turned back, or has come clear, with whatever it carries, by 2.5 Å more than the covalent radii's sum and at least 4 Å, or by 0.8 Å less once it's over the whole slab and pulled by under 0.2 eV/Å. One that does neither in 1.6 ps or 700 steps, or that nears the slab's next image, counts as not leaving. One that is clear counts as leaving if it has energy to spare. That is its kinetic energy along the normal, less the binding that remains and the numerical drift of the total energy, of which a hot molecule, or one with atoms that weren't kicked, is charged only its rise's share. The binding comes from the slab and the fragment calculated apart, each neutral and as it stands. Kicks are tried until one that takes it off and one that doesn't lie within 6%. That assumes that a stronger kick never does less, which can fail where the atom runs into others or can take them with it. Where that seemed likely, a weaker kick was tried too.", "limits": "This is one site and one direction, and counts only the first flight. What leaves is taken to be neutral, and the electrons stay in their lowest state that was found. Their total spin is free to change, which a real flight may be too quick for, and would then cost more. There are no vibrations, which would spread the threshold, and no spin–orbit coupling, which would lower it for a heavy open-shell atom. It isn't the ion energy at which sputtering begins, since an ion passes on only part of its energy, and that has to be turned outwards.", "check_against_measurements": "Three thresholds in r²SCAN were checked against electron-beam damage. A threshold's largest part is the energy to free an atom, which was checked by 24 elements' cohesive energies, without zero-point or spin–orbit terms. In r²SCAN those are a mean of 0.36 eV (6%) off, and the differences between elements 0.51 eV (25%), of which 94% have the right sign. The three thresholds meet the marks that were set beforehand, but those differences miss theirs, of 20%, so a comparison between elemental solids is rough. Its bonds to other elements weren't checked.", "slab": "Mo₅₆F₁₂, over 79 Å². The slab was cut from the bulk crystal, with 7 atomic layers. The lowest 2 are held at the bulk's places. The modified layer is the lowest, in r²SCAN+rVV10 in our DFT code, of those that learned potentials proposed after 16,357 trial structures. A plasma leaves a layer that is less ordered, and often thicker. Its lattice is r²SCAN+rVV10's, from our DFT code. Its free atoms were relaxed in r²SCAN in VASP, to a largest force of 0.03 eV/Å.", "threshold_in_r²SCAN": {"eV": 4.82, "between_eV": [4.589, 4.841], "found": "where the spare energy vanishes, by interpolation", "the_F_leaves_just_above_it_as": "F", "ratio_to_the_frozen_removal_energy": 1.03}, "the_kicked_atoms": {"about": "In r²SCAN, before the kick. Bonds are judged by distance, up to 1.25 times the covalent radii's sum, but none is counted between a compound's cations, and only one for an H on a non-metal. Bader's charges scatter by about 0.1 e between like atoms.", "kicked_mass_Da": 19.0, "depth_of_the_F_under_the_highest_atom_Å": 0.0, "bonds_to_the_rest_Å": {"F–Mo": [2.08, 2.09]}, "Bader_charges_e": {"the_kicked_F": -0.61, "mean_of_the_atoms_that_hold_it": {"Mo": 0.89}}}, "frozen_removal_energy": {"about": "The energy to take the kicked atoms far away with every atom frozen, theirs and the slab's, as single points on the r²SCAN structure. The slab and the free atoms are each neutral, and each the lowest that a few starting spins led to. The other methods start from r²SCAN's electronic states, and only rVV10 has long-range dispersion. Nothing relaxes, so it's more than a desorption energy.", "eV": {"r²SCAN": 4.69, "r²SCAN+rVV10": 4.82, "PBEsol": 5.08, "RPBE": 4.18}, "the_methods": "agree that it costs energy", "spread_eV": 0.9, "spread_%_of_r²SCAN's": 19.1, "moments_in_r²SCAN_μB": {"free F": 1, "the slab that is left": 0.0}}, "trials_in_r²SCAN": [{"kick_eV": 4.589, "outcome": "F comes clear, but would fall back", "after_fs": 85, "steps_calculated": 38, "highest_rise_Å": 2.56, "kinetic_energy_along_the_normal_eV": 0.18, "binding_that_remains_eV": 0.43, "spare_eV": -0.24, "gained_by_changes_of_spin_state_eV": 0.03, "drift_of_the_total_energy_%_of_the_kick": -0.3}, {"kick_eV": 4.841, "outcome": "F leaves", "after_fs": 79, "steps_calculated": 37, "highest_rise_Å": 2.67, "kinetic_energy_along_the_normal_eV": 0.31, "binding_that_remains_eV": 0.4, "spare_eV": 0.03, "gained_by_changes_of_spin_state_eV": 0.02, "drift_of_the_total_energy_%_of_the_kick": -2.4}, {"kick_eV": 5.107, "outcome": "F leaves", "after_fs": 61, "steps_calculated": 33, "highest_rise_Å": 2.56, "kinetic_energy_along_the_normal_eV": 0.73, "binding_that_remains_eV": 0.48, "spare_eV": 0.26, "drift_of_the_total_energy_%_of_the_kick": -0.3}, {"kick_eV": 6.866, "outcome": "F leaves", "after_fs": 45, "steps_calculated": 35, "highest_rise_Å": 2.77, "kinetic_energy_along_the_normal_eV": 2.47, "binding_that_remains_eV": 0.46, "spare_eV": 2.01, "gained_by_changes_of_spin_state_eV": 0.03, "drift_of_the_total_energy_%_of_the_kick": 0.0}], "the_slowest_flight_that_left": {"about": "In r²SCAN, after the kick of 4.841 eV. The rise, the kinetic energy and the pull are along the normal, for the centre of mass of the kicked atoms with any ligands that hung on them, less any that have broken away. Their moment is that within the PAW spheres, which hold only part of it.", "columns": ["fs", "rise_Å", "kinetic_energy_eV", "the_cell's_potential_energy_eV", "pull_back_eV_per_Å", "moment_μB"], "rows": [[7.97, 0.54, 3.79, 1.05, 2.99, 0.0], [17.63, 1.06, 2.24, 2.56, 2.72, 0.0], [28.24, 1.5, 1.24, 3.54, 1.66, 0.0], [45.9, 2.01, 0.56, 4.07, 0.64, 0.46], [72.05, 2.55, 0.33, 4.27, 0.21, 0.6]], "hardest_pull_eV_per_Å": 3.14, "at_a_rise_of_Å": 0.62, "as_F_comes_clear": {"angle_from_the_normal_deg": 4, "kinetic_energy_of_its_sideways_motion_eV": 0.0, "kinetic_energy_of_the_slab_eV": 0.14, "largest_move_of_an_atom_of_the_slab_Å": 0.2}}, "least_energy_of_a_particle_that_could_give_the_kick": {"about": "By the kinematics of one elastic head-on collision, from the r²SCAN threshold. They hold only for one direct hit from behind the atom, as by an electron that has crossed a thin foil, and aren't thresholds for a plasma's ions.", "an_ion_eV": {"He": 8.38, "Ne": 4.82, "Ar": 5.51, "Kr": 7.99, "Xe": 10.9}, "an_electron_keV": 40.1}, "tests_of_the_method": {"The frozen removal energy in r²SCAN on a shifted 4×4 mesh": {"eV": 4.71, "difference_eV": 0.02, "difference_%": 0.5}}, "structure": {"about": "In Å, with atoms counted from 0.", "cell": [[8.893, 0.0, 0.0], [0.0, 8.893, 0.0], [0.0, 0.0, 24.8]], "symbols": ["Mo", "Mo", "Mo", "Mo", "Mo", "Mo", "Mo", "Mo", "Mo", "Mo", "Mo", "Mo", "Mo", "Mo", "Mo", "Mo", "Mo", "Mo", "Mo", "Mo", "Mo", "Mo", "Mo", "Mo", "Mo", "Mo", "Mo", "Mo", "Mo", "Mo", "Mo", "Mo", "Mo", "Mo", "Mo", "Mo", "Mo", "Mo", "Mo", "Mo", "Mo", "Mo", "Mo", "Mo", "Mo", "Mo", "Mo", "Mo", "Mo", "Mo", "Mo", "Mo", "Mo", "Mo", "Mo", "Mo", "F", "F", "F", "F", "F", "F", "F", "F", "F", "F", "F", "F"], "positions": [[0.0, 2.223, 2.0], [2.223, 4.446, 2.0], [0.0, 6.67, 2.0], [2.223, 0.0, 2.0], [4.446, 2.223, 2.0], [6.67, 4.446, 2.0], [4.446, 6.67, 2.0], [6.67, 0.0, 2.0], [0.0, 0.0, 3.572], [2.223, 2.223, 3.572], [0.0, 4.446, 3.572], [2.223, 6.67, 3.572], [4.446, 0.0, 3.572], [6.67, 2.223, 3.572], [4.446, 4.446, 3.572], [6.67, 6.67, 3.572], [0.001, 6.67, 5.13], [2.222, -0.001, 5.13], [4.445, 6.669, 5.13], [6.67, 0.001, 5.13], [0.0, 4.446, 6.708], [2.223, 6.669, 6.701], [4.446, 4.446, 6.701], [6.669, 6.67, 6.709], [0.003, 2.226, 8.272], [2.22, 4.443, 8.272], [4.444, 2.22, 8.272], [6.673, 4.449, 8.272], [0.001, 0.0, 9.803], [2.223, 2.223, 9.819], [4.446, 0.0, 9.82], [6.671, 2.223, 9.803], [0.066, 6.736, 11.411], [2.157, -0.069, 11.41], [4.379, 6.601, 11.411], [6.738, 0.067, 11.411], [-0.001, 11.115, 5.13], [2.224, 4.447, 5.13], [4.447, 11.117, 5.13], [6.669, 4.445, 5.13], [0.0, 8.893, 6.701], [2.223, 11.116, 6.708], [4.446, 8.893, 6.708], [6.67, 11.116, 6.701], [-0.003, 6.666, 8.272], [2.227, 8.895, 8.272], [4.449, 6.672, 8.272], [6.667, 8.889, 8.272], [0.0, 4.446, 9.819], [2.223, 6.669, 9.803], [4.447, 4.446, 9.803], [6.67, 6.669, 9.82], [-0.065, 11.048, 11.411], [2.291, 4.512, 11.411], [4.515, 11.182, 11.41], [6.603, 4.38, 11.411], [5.318, 5.318, 12.76], [5.8, 1.352, 12.76], [3.337, 1.109, 12.656], [-1.349, 11.989, 12.759], [1.113, 12.226, 12.657], [3.575, 3.573, 12.759], [0.873, 9.763, 12.759], [7.78, 5.559, 12.658], [8.02, -0.872, 12.76], [5.557, 7.782, 12.656], [1.35, 5.796, 12.759], [3.095, -1.354, 12.76]], "held_atoms": [0, 1, 2, 3, 4, 5, 6, 7, 8, 9, 10, 11, 12, 13, 14, 15], "kicked_atoms": [56], "direction_of_the_kick": [0, 0, 1], "moves_of_over_0.2_Å_by_the_end_of_the_trial_at_4.841_eV": {"F 56": [-0.04, -0.04, 2.67]}}, "run_times": ["r²SCAN relaxation in VASP (68 atoms): 1,235 s on 32 vCPUs (AMD EPYC).", "single point in VASP (r²SCAN), 8 runs (67 to 68 atoms): 171 to 1,571 s each on 32 vCPUs (AMD EPYC, Intel Xeon).", "single points of a free atom or molecule in VASP, in several spin states (r²SCAN) (1 atoms): 45 s on 16 vCPUs (AMD EPYC).", "a leg of a r²SCAN trajectory in VASP, 11 runs (68 atoms): 2,240 to 9,147 s each on 32 vCPUs (AMD EPYC, Intel Xeon).", "single points in VASP (r²SCAN, r²SCAN+rVV10, PBEsol, RPBE), 2 runs (67 to 68 atoms): 349 to 364 s each on 32 vCPUs (AMD EPYC, Intel Xeon).", "single points of a free atom or molecule in VASP, in several spin states (r²SCAN, r²SCAN+rVV10, PBEsol, RPBE) (1 atoms): 59 s on 16 vCPUs (AMD EPYC).", "r²SCAN single point in VASP, with Bader's charges by critic2 (68 atoms): 239 s on 32 vCPUs (AMD EPYC)."]}